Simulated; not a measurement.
{"formula": "V13Fe2", "space_group": "P-1", "property": "magnetic ground state among collinear orders", "method": {"name": "r²SCAN", "program": "dft", "known_error": "On metals of V to Ni other than oxides and halides in our tests, it told rightly whether a magnet has a net moment or is an antiferromagnet in 82 of 96, made strong magnets' net moments 14% too large on average, and gave moments to 13 of 22 that have no magnetic order. Its competing phases and elements may have used any of our builds. Put on one zero, their energies agreed within 0.13 meV per atom in nine of ten, but about one magnetic run in fifty ended in another state."}, "notes": ["The moments are spins alone, and a site's is that within a sphere whose radius is about 0.4 of its atom's shortest bond.", "A label such as V1 counts that element's sites, in the structure's order.", "Moments that are too large can reverse the polarisation's sign, as they do in iron.", "r²SCAN puts the magnetic metals Cr, Fe and Co too low in energy beside many of their compounds, so one that has been made can seem unstable, most of all where that element is among its competing phases.", "In our tests r²SCAN made most magnetic metals' net moments too large, a few by over half. A weak moment can be several times too large, and even a large one may not be real."], "caution": "Some of these results are doubtful; see the notes after them.", "structure": {"cell": {"a": 4.903, "b": 6.585, "c": 6.607, "alpha": 66.2, "beta": 82.08, "gamma": 81.65}, "sites": [["V", "1a", 0, 0, 0], ["V", "2i", 0.0666, 0.7313, 0.3999], ["V", "2i", 0.1955, 0.2054, 0.1972], ["V", "2i", 0.2688, 0.9358, 0.5994], ["V", "2i", 0.3268, 0.6652, -0.0005], ["V", "2i", 0.4102, 0.4028, 0.3932], ["V", "2i", 0.4642, 0.1364, 0.8002], ["Fe", "2i", 0.1337, 0.4671, 0.7988]], "relaxed_in": "r²SCAN", "starting_structure": "a calculated one from the Alexandria database"}, "values": {"magnetic_order": "ferrimagnetic", "kind_of_order_is_decided_in_this_method": true, "net_moment_μB_per_formula_unit": 2.31, "magnetisation_T": 0.14, "site_moments_μB": {"V1": -0.15, "V2": 0.45, "V3": 0.46, "V4": -0.13, "V5": 0.39, "V6": 0.57, "V7": 0.27, "Fe": -1.32}, "spin_polarisation_at_fermi_level_percent": -20, "list_of_orders": [{"order": "the ground state's order (spins opposed in all of the Fe–V6 pairs at 2.50 Å and none of the Fe–Fe pairs at 2.96 Å)", "energy_meV_per_magnetic_atom": 0}, {"order": "spins opposed in all of the Fe–Fe pairs at 2.96 Å (0.1 μB on V and 0.3 μB on Fe)", "energy_meV_per_magnetic_atom": 23}, {"order": "no moments", "energy_meV_per_magnetic_atom": 23}]}, "ground_state": {"method": "r²SCAN", "program": "dft", "energy_above_hull_meV_per_atom": 6}, "notes_on_the_results": {"notes": ["By their coarse meshes of k-points, the list's energies can be several meV off.", "The polarisation is averaged over about 0.1 eV, and is negative since it favours the minority spin.", "Spins are opposed in all of the Fe–V6 pairs at 2.50 Å and in none of the V6–V6 pairs at 2.56 Å.", "This is the lowest state found from 22 collinear starts. The list's distances and energies, per magnetic atom, are from rougher runs with fewer k-points, on the structure relaxed from parallel spins. Some spins of a parallel start turned over by themselves, so there is no relaxed parallel state to compare with. The atoms that count as magnetic here are 15% of the V and all of the Fe."]}}